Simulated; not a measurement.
{"formula": "MgZnSn", "space_group": "P6_3mc", "property": "plasma frequency and Fermi velocity", "method": {"name": "r²SCAN", "program": "The DFT code and BoltzTraP2 26.3.1", "known_error": "In our tests on 28 metals, its plasma frequencies missed the measured ones by 13% in the median and were mostly too high, most of all in the magnets Fe and FeSn, at 1.7 and 2.6 times the measured."}, "notes": ["BoltzTraP2 interpolated the bands from 135 irreducible k-points. The sums over the Fermi surface are at 300 K, without spin–orbit coupling. The plasma frequency is Drude's, unscreened. All electrons are taken to have one mean free path λ, which isn't calculated. Correlations that make electrons heavier are left out.", "The remaining notes are on the crystal's structure and ground state.", "r²SCAN puts grey tin, the reference for Sn, about 0.1 eV per atom too far below white tin, the metal (against the real difference in Mehl et al., arXiv:2010.07168). So a metal's formation energy can be about 0.1 eV too high for each Sn atom, as our fit to measured intermetallics also finds, with a wide scatter. That changes its energy above the hull only where elemental Sn is a competing phase."], "caution": "The crystal's structure or ground state is in some doubt; see the notes after the results.", "structure": {"cell": {"a": 4.465, "c": 7.341}, "sites": [["Mg", "2a", 0, 0, 0], ["Zn", "2b", "1/3", "2/3", 0.1531], ["Sn", "2b", "1/3", "2/3", 0.7715]], "relaxed_in": "r²SCAN", "starting_structure": "a guess, made by putting other elements into another crystal's structure, and relaxing or resizing it with learned potentials"}, "values": {"plasma_frequency_eV": 4.18, "rms_fermi_velocity_1e5_m_per_s": 7.56, "resistivity_times_mean_free_path_1e-16_ohm_m2": 22.4, "lowest_plasma_frequency_eV": 3.88, "highest_plasma_frequency_eV": 4.33, "resistivity_times_mean_free_path_along_best_axis_1e-16_ohm_m2": 20.7, "resistivity_times_mean_free_path_along_worst_axis_1e-16_ohm_m2": 27.1}, "ground_state": {"method": "r²SCAN", "program": "dft", "energy_above_hull_meV_per_atom": 64, "magnetic_order": "none"}, "notes_on_the_results": {"notes": ["The plasma frequency is 4.33 eV in the ab plane and 3.88 along c, with a root mean square of 4.18. On their own k-mesh, these sums have 0.25 states per eV and atom at the Fermi level.", "The resistivity times λ is 20.7 × 10⁻¹⁶ Ω m² in the ab plane and 27.1 along c, with a harmonic mean of 22.4.", "The remaining notes are on the crystal's structure and ground state.", "Another structure of this formula, one from Alexandria in space group F-43m, lies 41 meV per atom below the crystal."]}, "run_times": {"this_property": ["r²SCAN single point with band energies, 2 runs (6 atoms, 486 k-points): 36 s (bands at 64 k-points) and 49 s (bands at 135 k-points) on 4 vCPUs (Intel Xeon).", "r²SCAN single point with band energies (6 atoms, 486 k-points, bands at 320 k-points): 12 s on 16 vCPUs (Intel Xeon).", "BoltzTraP2, band interpolation and Boltzmann transport, 2 runs (6 atoms, 6 bands): 17 s (135 irreducible k-points) and 19 s (64 irreducible k-points) on 4 vCPUs (AMD EPYC).", "Together these used 11 vCPU-minutes."]}}